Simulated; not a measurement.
{"material": "YGe on 4H-SiC(0001)", "family": "contacts to silicon carbide", "design": {"semiconductor": "4H-SiC", "face": "(0001)", "contact": "YGe"}, "name": "YGe on 4H-SiC(0001)", "semiconductor": "4H-SiC", "semiconductor_face": "(0001)", "contact": "YGe", "contact_structure": "CrB type", "contact_space_group": "Cmcm", "spin": "none, so any magnetic order is left out", "terminating_element": null, "segregated_element": null, "method": "Periodic cells of alternating semiconductor and contact, each with two interfaces and its own orientation of the contact, which takes the strain. The learned potential PET-MAD chose each cell's endings and arrangement. Our DFT code then relaxed all but the semiconductor's middle in r²SCAN (PAW, 480 eV). A barrier joins r²SCAN's Fermi level to the bulk's HSE06 band edges through the electrostatic potential in that middle, with spin–orbit coupling in the valence edge. It is the named face's, and the interface energy is the mean of that face's and the opposite one's. The interface energy is against the bulk semiconductor and the strained contact, whose strain energy is the learned potential's, at the chemical potentials given, which are in the middle of any range that is left free, and against the pure element for any added atoms. That with no reservoir has each cell at the potentials that favour it least, of those that the two crystals allow. A relaxation has settled once its forces are under 0.12 eV/Å and the next step promises under 0.03 eV, or once they are under 0.35 eV/Å and two steps have gained under 0.03 eV.", "check_against_measurements": {"summary": "This method failed its comparison with measurements on such contacts. Against 8 published barriers of cleanly laid or reacted contacts on bare 6H-SiC, it was 0.39 eV off (root mean square), and 0.18 eV too high on average. Seven more, on oxygen-covered 3C-SiC, were 0.71 eV too low. Over all 15, the difference between two contacts was 0.51 eV off, which is worse than the 0.41 eV of predicting none, and had the right sign in only 12 of 23 pairs that differ by 0.2 eV or more. Most compounds, and interface energies, are unchecked. The calculated gaps are 0.11 to 0.14 eV under the measured ones in Hara's thesis (Kyoto University). So these values are this method's, and aren't known to be a real contact's.", "properties": {}}, "notes": ["on this polar face the barrier is rough, as the potential's slope in the semiconductor's middle is followed in a straight line to the face", "every interface is clean and at 0 K; the search lets the outer 3 to 4 Å of each crystal mix, which for a reactive metal can take up most or all of the contact, as that may be only 11 Å thick", "the search is short and can miss the lowest arrangement, and the barriers have no image lowering or band bending", "the k-mesh is shifted to leave out the zone's centre, so states at a band's very edge aren't sampled; a negative barrier means that the Fermi level lies in the band, and its size is rough", "VASP supplied the band edges' small steps from the k-mesh to the true extrema, and the spin–orbit shift", "the search could add or remove outer atoms, so the element that meets the contact needn't be the one that usually ends this face"], "electron_barrier_eV": 1.25, "hole_barrier_eV": 1.88, "hse06_band_gap_eV": 3.14, "interface_energy_J_per_m2": 1.68, "interface_energy_with_no_reservoir_J_per_m2": 2.16, "values_are": "means over the cells", "cells_without_a_result": 0, "barrier_standard_error_eV": 0.16, "barrier_standard_error_is": "from the 0.27 eV by which such a contact's cells usually scatter", "chemical_potentials_against_the_elements_eV": {"Si": -0.36, "C": -0.36, "Y": -1.0, "Ge": -1.0}, "cells": [{"contact_face": "(111)", "contact_strains_percent": [5.6, -4.2], "area_angstrom2": 65.5, "formula": "C72Ge17Si74Y21", "electron_barrier_eV": 1.37, "hole_barrier_eV": 1.77, "interface_energy_J_per_m2": 1.62, "rough_electron_barrier_at_the_opposite_face_eV": 1.53, "k_mesh": [4, 4, 1], "largest_force_eV_per_angstrom": 0.056, "relaxation_settled": true, "thickest_mixed_layer_angstrom": 0.3, "contact_atoms": 38, "contact_atoms_over_3.6_angstrom_from_the_semiconductors": 22, "structure_from_the_learned_potential": {"lattice_angstrom": [[-6.152, 0.0, 0.0], [3.076, -10.655, 0.0], [3.323, -2.899, 37.067]], "species": ["Y", "Ge", "Ge", "Y", "Ge", "Ge", "Y", "Y", "Y", "Y", "Si", "Y", "C", "C", "C", "C", "C", "C", "C", "C", "Si", "Si", "Si", "Si", "Si", "Si", "Si", "Si", "C", "C", "C", "C", "C", "C", "C", "C", "Si", "Si", "Si", "Si", "Si", "Si", "Si", "Si", "C", "C", "C", "C", "C", "C", "C", "C", "Si", "Si", "Si", "Si", "Si", "Si", "Si", "Si", "C", "C", "C", "C", "C", "C", "C", "C", "Si", "Si", "Si", "Si", "Si", "Si", "Si", "Si", "C", "C", "C", "C", "C", "C", "C", "C", "Si", "Si", "Si", "Si", "Si", "Si", "Si", "Si", "C", "C", "C", "C", "C", "C", "C", "C", "Si", "Si", "Si", "Si", "Si", "Si", "Si", "Si", "C", "C", "C", "C", "C", "C", "C", "C", "Si", "Si", "Si", "Si", "Si", "Si", "Si", "Si", "C", "C", "C", "C", "C", "C", "C", "C", "Si", "Si", "Si", "Si", "Si", "Si", "Si", "Si", "C", "C", "C", "C", "C", "C", "C", "C", "Si", "Si", "Si", "Si", "Si", "Si", "Si", "Si", "Si", "Ge", "Y", "Y", "Y", "Y", "Ge", "Ge", "Ge", "Ge", "Y", "Y", "Y", "Y", "Ge", "Ge", "Ge", "Ge", "Y", "Y", "Y", "Y", "Ge", "Ge", "Ge", "Ge", "Y", "Y"], "cartesian_positions_angstrom": [[-3.067, -7.492, -15.228], [-0.086, -8.075, -15.117], [-1.558, -2.675, -15.052], [-4.654, -2.173, -15.048], [-4.512, -4.786, -13.489], [1.483, -9.164, -13.451], [-1.477, -10.061, -12.525], [-1.626, -4.23, -12.415], [-1.525, -1.121, -12.436], [0.004, -6.994, -12.302], [-4.472, -2.508, -12.263], [-3.16, -7.069, -11.946], [-1.533, -8.033, -10.488], [-0.01, -0.038, -10.468], [-3.074, -0.036, -10.456], [-0.038, -5.311, -10.428], [-1.54, -2.665, -10.422], [-4.603, -2.686, -10.381], [-3.05, -5.315, -10.366], [1.519, -7.918, -10.348], [0.023, -8.91, -9.821], [-0.01, -3.552, -9.803], [-3.11, -8.939, -9.798], [-4.614, -0.895, -9.789], [-3.059, -3.554, -9.762], [-1.547, -0.897, -9.731], [-1.524, -6.196, -9.728], [1.507, -6.136, -9.723], [-0.005, -8.887, -7.898], [-3.077, -8.883, -7.896], [0.0, -3.554, -7.888], [-4.616, -0.892, -7.886], [-3.072, -3.55, -7.864], [-1.539, -0.889, -7.857], [-1.534, -6.235, -7.854], [1.532, -6.198, -7.845], [-1.537, -9.772, -7.258], [1.533, -9.764, -7.25], [0.003, -1.782, -7.247], [-1.533, -4.44, -7.243], [-3.081, -7.11, -7.249], [-3.081, -1.777, -7.24], [0.004, -7.118, -7.241], [-4.615, -4.427, -7.231], [1.538, -9.765, -5.354], [0.001, -7.109, -5.349], [-1.535, -4.44, -5.349], [-1.538, -9.767, -5.358], [-3.076, -7.107, -5.353], [-4.614, -4.437, -5.341], [0.001, -1.777, -5.351], [-3.076, -1.775, -5.347], [-3.075, -8.881, -4.727], [1.538, -6.218, -4.726], [0.001, -3.551, -4.723], [-0.001, -8.882, -4.726], [-1.537, -6.218, -4.728], [-3.075, -3.551, -4.724], [-4.614, -0.888, -4.727], [-1.538, -0.888, -4.728], [-3.076, -8.879, -2.836], [1.538, -6.215, -2.836], [0.0, -3.552, -2.836], [0.0, -8.879, -2.836], [-1.538, -6.215, -2.836], [-3.076, -3.552, -2.836], [-4.614, -0.888, -2.836], [-1.538, -0.888, -2.836], [-1.538, -7.991, -2.205], [-3.076, -5.327, -2.205], [-4.614, -2.664, -2.205], [1.538, -7.991, -2.205], [0.0, -5.327, -2.205], [-1.538, -2.664, -2.205], [-3.076, 0.0, -2.205], [0.0, 0.0, -2.205], [-1.538, -7.991, -0.312], [-3.076, -5.327, -0.312], [-4.614, -2.664, -0.312], [1.538, -7.991, -0.312], [0.0, -5.327, -0.312], [-1.538, -2.664, -0.312], [-3.076, 0.0, -0.312], [0.0, 0.0, -0.312], [-3.076, -8.879, 0.312], [1.538, -6.215, 0.312], [0.0, -3.552, 0.312], [0.0, -8.879, 0.312], [-1.538, -6.215, 0.312], [-3.076, -3.552, 0.312], [-4.614, -0.888, 0.312], [-1.538, -0.888, 0.312], [-3.076, -8.879, 2.199], [1.538, -6.215, 2.199], [0.0, -3.552, 2.199], [0.0, -8.879, 2.199], [-1.538, -6.215, 2.199], [-3.076, -3.552, 2.199], [-4.614, -0.888, 2.199], [-1.538, -0.888, 2.199], [1.538, -9.767, 2.83], [0.0, -7.103, 2.83], [-1.538, -4.44, 2.83], [-1.538, -9.767, 2.83], [-3.076, -7.103, 2.83], [-4.614, -4.44, 2.83], [0.0, -1.776, 2.83], [-3.076, -1.776, 2.83], [1.541, -9.766, 4.729], [-0.002, -7.108, 4.727], [-1.537, -4.438, 4.726], [-1.534, -9.762, 4.729], [-3.079, -7.097, 4.73], [-4.619, -4.439, 4.728], [0.003, -1.773, 4.734], [-3.072, -1.774, 4.722], [-3.074, -8.873, 5.345], [1.526, -6.214, 5.35], [-0.004, -3.552, 5.355], [0.006, -8.882, 5.356], [-1.535, -6.214, 5.345], [-3.077, -3.55, 5.34], [-4.604, -0.884, 5.345], [-1.539, -0.887, 5.351], [-3.081, -3.552, 7.223], [-4.59, -0.883, 7.235], [-3.067, -8.873, 7.236], [-1.537, -6.213, 7.238], [-1.534, -0.889, 7.247], [1.512, -6.214, 7.245], [-0.012, -3.551, 7.255], [0.015, -8.882, 7.26], [-3.091, -5.332, 7.834], [-6.134, -0.005, 7.842], [-1.527, -7.988, 7.86], [-4.615, -2.661, 7.852], [-1.555, -2.664, 7.877], [1.552, -7.982, 7.876], [-3.058, -0.0, 7.9], [-0.019, -5.319, 7.908], [-3.113, -5.347, 9.69], [-6.106, -0.024, 9.708], [-4.617, -2.66, 9.735], [-1.514, -7.994, 9.762], [-1.585, -2.665, 9.789], [1.58, -7.979, 9.8], [0.045, -10.644, 9.863], [-0.045, -5.311, 9.868], [-3.024, -8.926, 10.367], [-3.127, -3.604, 10.375], [0.032, -8.828, 10.406], [-1.638, -6.243, 10.414], [-1.442, -0.907, 10.435], [-0.013, -3.473, 10.433], [-4.597, -0.906, 10.445], [1.539, -6.186, 10.454], [-3.68, -4.254, 12.615], [-2.647, -9.589, 12.683], [0.352, -10.408, 12.779], [-0.654, -4.969, 12.81], [-5.666, -1.827, 13.219], [-3.97, -7.12, 13.288], [-0.886, -7.762, 13.515], [-2.405, -2.474, 13.698], [0.47, -9.005, 15.463], [-0.966, -3.676, 15.488], [-4.074, -4.223, 15.521], [-2.582, -9.548, 15.56], [-2.575, -1.107, 16.272], [-1.041, -6.456, 16.252], [-4.158, -6.995, 16.311], [-5.681, -1.66, 16.318], [-2.711, -8.287, 18.263], [-4.237, -2.982, 18.203], [-1.168, -3.536, 18.431], [0.359, -8.841, 18.467], [-5.836, -0.418, 19.012], [-4.302, -5.74, 19.036], [-1.246, -6.303, 19.23], [-2.747, -0.974, 19.206], [0.242, -7.558, 21.239], [-1.288, -2.302, 21.144], [-4.42, -2.849, 21.124], [-2.924, -8.154, 21.216]]}, "structure_relaxed_in_r2scan": {"lattice_angstrom": [[-6.152, 0.0, 0.0], [3.076, -10.655, 0.0], [3.318, -2.914, 37.021]], "species": ["Y", "Ge", "Ge", "Y", "Ge", "Ge", "Y", "Y", "Y", "Y", "Si", "Y", "C", "C", "C", "C", "C", "C", "C", "C", "Si", "Si", "Si", "Si", "Si", "Si", "Si", "Si", "C", "C", "C", "C", "C", "C", "C", "C", "Si", "Si", "Si", "Si", "Si", "Si", "Si", "Si", "C", "C", "C", "C", "C", "C", "C", "C", "Si", "Si", "Si", "Si", "Si", "Si", "Si", "Si", "C", "C", "C", "C", "C", "C", "C", "C", "Si", "Si", "Si", "Si", "Si", "Si", "Si", "Si", "C", "C", "C", "C", "C", "C", "C", "C", "Si", "Si", "Si", "Si", "Si", "Si", "Si", "Si", "C", "C", "C", "C", "C", "C", "C", "C", "Si", "Si", "Si", "Si", "Si", "Si", "Si", "Si", "C", "C", "C", "C", "C", "C", "C", "C", "Si", "Si", "Si", "Si", "Si", "Si", "Si", "Si", "C", "C", "C", "C", "C", "C", "C", "C", "Si", "Si", "Si", "Si", "Si", "Si", "Si", "Si", "C", "C", "C", "C", "C", "C", "C", "C", "Si", "Si", "Si", "Si", "Si", "Si", "Si", "Si", "Si", "Ge", "Y", "Y", "Y", "Y", "Ge", "Ge", "Ge", "Ge", "Y", "Y", "Y", "Y", "Ge", "Ge", "Ge", "Ge", "Y", "Y", "Y", "Y", "Ge", "Ge", "Ge", "Ge", "Y", "Y"], "cartesian_positions_angstrom": [[-3.229, -7.484, -15.286], [-0.321, -8.086, -15.021], [-1.616, -2.679, -15.059], [-4.744, -2.198, -15.059], [-4.579, -4.788, -13.521], [1.403, -9.145, -13.504], [-1.469, -10.098, -12.466], [-1.662, -4.194, -12.408], [-1.57, -1.094, -12.438], [0.039, -6.992, -12.254], [-4.473, -2.513, -12.28], [-3.145, -7.08, -11.996], [-1.522, -8.024, -10.506], [-0.004, -0.027, -10.464], [-3.065, -0.028, -10.448], [-0.021, -5.307, -10.414], [-1.529, -2.649, -10.425], [-4.598, -2.68, -10.39], [-3.039, -5.311, -10.38], [1.534, -7.917, -10.358], [0.033, -8.911, -9.815], [-0.005, -3.546, -9.802], [-3.098, -8.931, -9.8], [-4.608, -0.896, -9.782], [-3.055, -3.543, -9.767], [-1.532, -0.892, -9.728], [-1.515, -6.184, -9.743], [1.524, -6.132, -9.722], [0.001, -8.882, -7.9], [-3.07, -8.88, -7.898], [0.007, -3.55, -7.886], [-4.612, -0.894, -7.88], [-3.068, -3.55, -7.87], [-1.534, -0.887, -7.858], [-1.529, -6.234, -7.863], [1.542, -6.197, -7.847], [-1.532, -9.772, -7.258], [1.539, -9.764, -7.253], [0.006, -1.782, -7.245], [-1.529, -4.44, -7.248], [-3.074, -7.109, -7.249], [-3.075, -1.778, -7.242], [0.008, -7.114, -7.244], [-4.61, -4.426, -7.233], [1.54, -9.766, -5.355], [0.004, -7.11, -5.349], [-1.534, -4.444, -5.351], [-1.536, -9.77, -5.357], [-3.074, -7.108, -5.352], [-4.611, -4.438, -5.341], [0.002, -1.78, -5.349], [-3.074, -1.778, -5.347], [-3.073, -8.881, -4.727], [1.54, -6.217, -4.726], [0.002, -3.553, -4.723], [0.002, -8.882, -4.726], [-1.535, -6.219, -4.727], [-3.072, -3.552, -4.724], [-4.612, -0.889, -4.726], [-1.536, -0.888, -4.727], [-3.076, -8.879, -2.836], [1.538, -6.215, -2.836], [0.0, -3.552, -2.836], [0.0, -8.879, -2.836], [-1.538, -6.215, -2.836], [-3.076, -3.552, -2.836], [-4.614, -0.888, -2.836], [-1.538, -0.888, -2.836], [-1.538, -7.991, -2.205], [-3.076, -5.327, -2.205], [-4.614, -2.664, -2.205], [1.538, -7.991, -2.205], [0.0, -5.327, -2.205], [-1.538, -2.664, -2.205], [-3.076, 0.0, -2.205], [0.0, 0.0, -2.205], [-1.538, -7.991, -0.312], [-3.076, -5.327, -0.312], [-4.614, -2.664, -0.312], [1.538, -7.991, -0.312], [0.0, -5.327, -0.312], [-1.538, -2.664, -0.312], [-3.076, 0.0, -0.312], [0.0, 0.0, -0.312], [-3.076, -8.879, 0.312], [1.538, -6.215, 0.312], [0.0, -3.552, 0.312], [0.0, -8.879, 0.312], [-1.538, -6.215, 0.312], [-3.076, -3.552, 0.312], [-4.614, -0.888, 0.312], [-1.538, -0.888, 0.312], [-3.076, -8.879, 2.199], [1.538, -6.215, 2.199], [0.0, -3.552, 2.199], [0.0, -8.879, 2.199], [-1.538, -6.215, 2.199], [-3.076, -3.552, 2.199], [-4.614, -0.888, 2.199], [-1.538, -0.888, 2.199], [1.538, -9.767, 2.83], [0.0, -7.103, 2.83], [-1.538, -4.44, 2.83], [-1.538, -9.767, 2.83], [-3.076, -7.103, 2.83], [-4.614, -4.44, 2.83], [0.0, -1.776, 2.83], [-3.076, -1.776, 2.83], [1.541, -9.769, 4.728], [-0.002, -7.109, 4.726], [-1.535, -4.442, 4.719], [-1.534, -9.765, 4.729], [-3.079, -7.101, 4.731], [-4.616, -4.443, 4.725], [0.005, -1.776, 4.736], [-3.07, -1.777, 4.719], [-3.076, -8.875, 5.35], [1.527, -6.216, 5.356], [-0.002, -3.557, 5.356], [0.006, -8.882, 5.358], [-1.534, -6.213, 5.349], [-3.073, -3.553, 5.337], [-4.6, -0.885, 5.35], [-1.538, -0.889, 5.356], [-3.074, -3.555, 7.211], [-4.586, -0.883, 7.24], [-3.07, -8.877, 7.243], [-1.536, -6.212, 7.239], [-1.532, -0.888, 7.253], [1.515, -6.214, 7.253], [-0.005, -3.553, 7.249], [0.013, -8.881, 7.264], [-3.088, -5.328, 7.843], [-6.129, -0.01, 7.856], [-1.532, -7.982, 7.859], [-4.605, -2.666, 7.849], [-1.549, -2.67, 7.877], [1.552, -7.982, 7.888], [-3.055, 0.001, 7.913], [-0.018, -5.316, 7.919], [-3.105, -5.335, 9.7], [-6.095, -0.025, 9.72], [-4.591, -2.665, 9.708], [-1.528, -7.985, 9.753], [-1.565, -2.674, 9.776], [1.58, -7.983, 9.827], [0.049, -10.645, 9.888], [-0.037, -5.311, 9.875], [-3.013, -8.936, 10.38], [-3.113, -3.593, 10.373], [0.009, -8.82, 10.351], [-1.633, -6.238, 10.43], [-1.427, -0.927, 10.442], [0.021, -3.454, 10.449], [-4.591, -0.937, 10.474], [1.546, -6.176, 10.485], [-3.626, -4.224, 12.637], [-2.61, -9.563, 12.693], [0.326, -10.441, 12.711], [-0.572, -4.953, 12.789], [-5.648, -1.816, 13.177], [-3.909, -7.081, 13.28], [-0.828, -7.753, 13.41], [-2.314, -2.476, 13.657], [0.498, -9.028, 15.391], [-0.912, -3.682, 15.469], [-4.039, -4.202, 15.475], [-2.562, -9.529, 15.536], [-2.573, -1.108, 16.229], [-1.026, -6.455, 16.198], [-4.188, -6.956, 16.272], [-5.681, -1.641, 16.28], [-2.748, -8.304, 18.22], [-4.28, -3.004, 18.161], [-1.226, -3.514, 18.378], [0.304, -8.824, 18.417], [-5.902, -0.429, 19.011], [-4.363, -5.747, 18.977], [-1.323, -6.278, 19.175], [-2.823, -0.951, 19.14], [0.139, -7.568, 21.223], [-1.372, -2.37, 21.101], [-4.477, -2.882, 21.05], [-3.042, -8.172, 21.16]]}}, {"contact_face": "(001)", "contact_strains_percent": [-0.7, -4.3], "area_angstrom2": 65.5, "formula": "C72Ge19Si75Y21", "electron_barrier_eV": 1.06, "hole_barrier_eV": 2.07, "interface_energy_J_per_m2": 1.82, "rough_electron_barrier_at_the_opposite_face_eV": 1.68, "k_mesh": [4, 4, 1], "largest_force_eV_per_angstrom": 0.045, "relaxation_settled": true, "thickest_mixed_layer_angstrom": 0.1, "contact_atoms": 40, "contact_atoms_over_3.6_angstrom_from_the_semiconductors": 26, "structure_from_the_learned_potential": {"lattice_angstrom": [[-1.538, 7.991, 0.0], [-7.689, -2.664, 0.0], [-0.203, 1.464, 37.707]], "species": ["Ge", "Y", "Ge", "Ge", "Y", "Y", "Y", "Ge", "Y", "Si", "Y", "Si", "C", "C", "C", "C", "C", "C", "C", "C", "Si", "Si", "Si", "Si", "Si", "Si", "Si", "Si", "C", "C", "C", "C", "C", "C", "C", "C", "Si", "Si", "Si", "Si", "Si", "Si", "Si", "Si", "C", "C", "C", "C", "C", "C", "C", "C", "Si", "Si", "Si", "Si", "Si", "Si", "Si", "Si", "C", "C", "C", "C", "C", "C", "C", "C", "Si", "Si", "Si", "Si", "Si", "Si", "Si", "Si", "C", "C", "C", "C", "C", "C", "C", "C", "Si", "Si", "Si", "Si", "Si", "Si", "Si", "Si", "C", "C", "C", "C", "C", "C", "C", "C", "Si", "Si", "Si", "Si", "Si", "Si", "Si", "Si", "C", "C", "C", "C", "C", "C", "C", "C", "Si", "Si", "Si", "Si", "Si", "Si", "Si", "Si", "C", "C", "C", "C", "C", "C", "C", "C", "Si", "Si", "Si", "Si", "Si", "Si", "Si", "Si", "C", "C", "C", "C", "C", "C", "C", "C", "Si", "Si", "Si", "Si", "Si", "Si", "Si", "Si", "Si", "Y", "Ge", "Y", "Y", "Ge", "Ge", "Ge", "Ge", "Ge", "Y", "Y", "Y", "Y", "Y", "Y", "Ge", "Ge", "Ge", "Ge", "Ge", "Ge", "Y", "Y", "Y", "Y", "Y", "Y", "Ge", "Ge", "Ge"], "cartesian_positions_angstrom": [[-2.991, 2.672, -14.524], [-5.572, 4.126, -14.616], [-8.665, 3.689, -14.224], [-4.921, -0.865, -14.503], [-1.938, -0.207, -14.479], [-7.526, 0.722, -14.591], [-2.573, 4.686, -12.484], [-1.411, 1.989, -12.517], [-6.432, -2.101, -12.314], [-7.272, 2.683, -12.386], [-4.483, 1.037, -12.276], [-5.413, 4.139, -11.825], [-6.099, -0.036, -10.477], [-3.111, 0.043, -10.437], [-7.716, 2.644, -10.447], [-7.659, -2.657, -10.361], [-1.559, 2.674, -10.444], [-6.133, 5.238, -10.372], [-3.088, 5.343, -10.291], [-4.669, 2.762, -10.418], [-3.088, 7.154, -9.866], [-4.573, -0.904, -9.826], [-7.662, -0.877, -9.817], [-1.556, 4.445, -9.753], [-6.178, 1.736, -9.807], [-3.073, 1.79, -9.799], [-7.724, 4.406, -9.728], [-4.549, 4.481, -9.602], [-4.612, -0.91, -7.902], [-3.086, 7.12, -7.896], [-7.686, -0.875, -7.9], [-1.527, 4.426, -7.867], [-6.153, 1.768, -7.902], [-7.689, 4.418, -7.851], [-3.089, 1.792, -7.896], [-4.615, 4.439, -7.775], [-1.56, 6.221, -7.251], [-4.614, 0.873, -7.273], [-6.152, -1.778, -7.261], [-4.606, 6.239, -7.228], [-1.536, 0.891, -7.27], [-7.68, 0.88, -7.244], [-6.158, 3.534, -7.22], [-3.065, 3.544, -7.216], [-1.537, 0.893, -5.362], [-3.07, 3.548, -5.335], [-6.153, -1.778, -5.359], [-7.684, 0.888, -5.349], [-1.544, 6.213, -5.352], [-4.615, 6.222, -5.337], [-4.613, 0.887, -5.366], [-6.154, 3.543, -5.335], [-7.689, -0.889, -4.73], [-1.534, 4.44, -4.723], [-4.617, -0.887, -4.729], [-6.148, 1.77, -4.723], [-7.694, 4.438, -4.728], [-3.076, 7.109, -4.727], [-3.074, 1.771, -4.728], [-4.613, 4.44, -4.724], [-7.69, -0.888, -2.836], [-1.538, 4.44, -2.836], [-4.614, -0.888, -2.836], [-6.152, 1.776, -2.836], [-7.69, 4.44, -2.836], [-3.076, 7.103, -2.836], [-3.076, 1.776, -2.836], [-4.614, 4.44, -2.836], [-6.152, 0.0, -2.205], [-7.69, 2.664, -2.205], [-3.076, 0.0, -2.205], [-4.614, 2.664, -2.205], [-6.152, 5.327, -2.205], [0.0, 0.0, -2.205], [-1.538, 2.664, -2.205], [-3.076, 5.327, -2.205], [-6.152, 0.0, -0.312], [-7.69, 2.664, -0.312], [-3.076, 0.0, -0.312], [-4.614, 2.664, -0.312], [-6.152, 5.327, -0.312], [0.0, 0.0, -0.312], [-1.538, 2.664, -0.312], [-3.076, 5.327, -0.312], [-7.69, -0.888, 0.312], [-1.538, 4.44, 0.312], [-4.614, -0.888, 0.312], [-6.152, 1.776, 0.312], [-7.69, 4.44, 0.312], [-3.076, 7.103, 0.312], [-3.076, 1.776, 0.312], [-4.614, 4.44, 0.312], [-7.69, -0.888, 2.199], [-1.538, 4.44, 2.199], [-4.614, -0.888, 2.199], [-6.152, 1.776, 2.199], [-7.69, 4.44, 2.199], [-3.076, 7.103, 2.199], [-3.076, 1.776, 2.199], [-4.614, 4.44, 2.199], [-1.538, 0.888, 2.83], [-3.076, 3.552, 2.83], [-6.152, -1.776, 2.83], [-7.69, 0.888, 2.83], [-1.538, 6.215, 2.83], [-4.614, 6.215, 2.83], [-4.614, 0.888, 2.83], [-6.152, 3.552, 2.83], [-1.541, 0.892, 4.728], [-3.076, 3.561, 4.731], [-6.153, -1.782, 4.722], [-7.687, 0.894, 4.733], [-1.532, 6.223, 4.723], [-4.616, 6.212, 4.734], [-4.62, 0.886, 4.731], [-6.144, 3.549, 4.74], [-7.684, -0.886, 5.334], [-1.536, 4.455, 5.341], [-4.624, -0.894, 5.342], [-6.149, 1.776, 5.369], [-7.68, 4.436, 5.352], [-3.073, 7.1, 5.333], [-3.087, 1.784, 5.333], [-4.612, 4.44, 5.369], [-3.091, 1.787, 7.222], [-3.071, 7.1, 7.222], [-7.682, -0.885, 7.223], [-4.633, -0.901, 7.235], [-1.534, 4.467, 7.235], [-7.674, 4.433, 7.253], [-6.147, 1.776, 7.29], [-4.609, 4.441, 7.29], [-1.537, 2.682, 7.789], [-3.088, -0.006, 7.789], [-9.217, 5.325, 7.832], [-6.154, -0.006, 7.892], [-3.069, 5.337, 7.892], [-7.686, 2.666, 7.906], [-6.15, 5.328, 7.906], [-4.614, 2.668, 7.922], [-1.536, 2.692, 9.642], [-3.098, -0.012, 9.642], [-9.218, 5.324, 9.71], [-7.687, 2.658, 9.838], [-6.144, 5.331, 9.84], [-6.16, -0.013, 9.848], [-3.066, 5.344, 9.848], [-4.6, 2.658, 9.888], [-3.0, 1.733, 10.27], [-3.098, 7.188, 10.323], [-7.772, -0.909, 10.324], [-1.536, 4.397, 10.4], [-4.574, -0.863, 10.403], [-7.709, 4.452, 10.463], [-6.175, 1.757, 10.536], [-4.605, 4.474, 10.537], [-1.855, 1.07, 12.231], [-4.571, 2.64, 12.839], [-1.486, 3.525, 12.914], [-2.688, 6.178, 12.97], [-6.7, -0.765, 12.972], [-3.796, -0.469, 12.923], [-7.308, 4.229, 12.945], [-8.775, 5.055, 14.991], [-5.145, 0.628, 14.998], [-3.118, 4.135, 15.002], [-7.687, 2.128, 15.037], [-5.687, 5.592, 15.043], [-2.082, 1.189, 15.08], [-4.641, 2.679, 17.067], [-2.605, 6.231, 17.064], [-6.707, -0.873, 17.047], [-7.209, 4.16, 17.063], [-3.619, -0.301, 17.078], [-1.556, 3.275, 17.054], [-8.76, 5.055, 19.122], [-5.185, 0.591, 19.087], [-3.116, 4.179, 19.13], [-2.082, 1.202, 19.109], [-7.737, 2.068, 19.08], [-5.663, 5.645, 19.105], [-4.677, 2.66, 21.106], [-2.591, 6.284, 21.21], [-6.723, -0.885, 21.197], [-7.191, 4.132, 21.02], [-3.624, -0.27, 21.171], [-1.577, 3.276, 21.17]]}, "structure_relaxed_in_r2scan": {"lattice_angstrom": [[-1.538, 7.991, 0.0], [-7.689, -2.664, 0.0], [-0.091, 1.338, 37.648]], "species": ["Ge", "Y", "Ge", "Ge", "Y", "Y", "Y", "Ge", "Y", "Si", "Y", "Si", "C", "C", "C", "C", "C", "C", "C", "C", "Si", "Si", "Si", "Si", "Si", "Si", "Si", "Si", "C", "C", "C", "C", "C", "C", "C", "C", "Si", "Si", "Si", "Si", "Si", "Si", "Si", "Si", "C", "C", "C", "C", "C", "C", "C", "C", "Si", "Si", "Si", "Si", "Si", "Si", "Si", "Si", "C", "C", "C", "C", "C", "C", "C", "C", "Si", "Si", "Si", "Si", "Si", "Si", "Si", "Si", "C", "C", "C", "C", "C", "C", "C", "C", "Si", "Si", "Si", "Si", "Si", "Si", "Si", "Si", "C", "C", "C", "C", "C", "C", "C", "C", "Si", "Si", "Si", "Si", "Si", "Si", "Si", "Si", "C", "C", "C", "C", "C", "C", "C", "C", "Si", "Si", "Si", "Si", "Si", "Si", "Si", "Si", "C", "C", "C", "C", "C", "C", "C", "C", "Si", "Si", "Si", "Si", "Si", "Si", "Si", "Si", "C", "C", "C", "C", "C", "C", "C", "C", "Si", "Si", "Si", "Si", "Si", "Si", "Si", "Si", "Si", "Y", "Ge", "Y", "Y", "Ge", "Ge", "Ge", "Ge", "Ge", "Y", "Y", "Y", "Y", "Y", "Y", "Ge", "Ge", "Ge", "Ge", "Ge", "Ge", "Y", "Y", "Y", "Y", "Y", "Y", "Ge", "Ge", "Ge"], "cartesian_positions_angstrom": [[-2.978, 2.721, -14.46], [-5.537, 4.186, -14.57], [-8.622, 3.742, -14.274], [-4.879, -0.819, -14.493], [-1.905, -0.146, -14.405], [-7.494, 0.758, -14.553], [-2.537, 4.799, -12.504], [-1.322, 2.086, -12.48], [-6.333, -2.082, -12.264], [-7.231, 2.685, -12.398], [-4.457, 1.076, -12.261], [-5.354, 4.134, -11.812], [-6.099, -0.039, -10.49], [-3.105, 0.036, -10.436], [-7.718, 2.643, -10.465], [-7.655, -2.667, -10.367], [-1.559, 2.661, -10.458], [-6.126, 5.24, -10.377], [-3.098, 5.335, -10.283], [-4.675, 2.755, -10.402], [-3.084, 7.146, -9.856], [-4.568, -0.902, -9.819], [-7.662, -0.889, -9.818], [-1.561, 4.436, -9.764], [-6.184, 1.728, -9.805], [-3.068, 1.782, -9.794], [-7.717, 4.398, -9.731], [-4.558, 4.481, -9.594], [-4.614, -0.914, -7.896], [-3.087, 7.115, -7.895], [-7.69, -0.878, -7.9], [-1.528, 4.425, -7.872], [-6.161, 1.764, -7.899], [-7.689, 4.413, -7.854], [-3.089, 1.789, -7.892], [-4.619, 4.436, -7.772], [-1.561, 6.218, -7.253], [-4.618, 0.87, -7.273], [-6.155, -1.782, -7.262], [-4.609, 6.237, -7.226], [-1.539, 0.885, -7.27], [-7.686, 0.877, -7.245], [-6.162, 3.531, -7.22], [-3.067, 3.544, -7.22], [-1.54, 0.891, -5.36], [-3.07, 3.547, -5.335], [-6.156, -1.78, -5.357], [-7.687, 0.885, -5.348], [-1.546, 6.21, -5.351], [-4.617, 6.219, -5.335], [-4.617, 0.885, -5.364], [-6.157, 3.541, -5.334], [-7.692, -0.891, -4.73], [-1.535, 4.438, -4.723], [-4.618, -0.889, -4.729], [-6.152, 1.77, -4.724], [-7.696, 4.435, -4.728], [-3.078, 7.106, -4.727], [-3.076, 1.77, -4.729], [-4.615, 4.438, -4.725], [-7.69, -0.888, -2.836], [-1.538, 4.44, -2.836], [-4.614, -0.888, -2.836], [-6.152, 1.776, -2.836], [-7.69, 4.44, -2.836], [-3.076, 7.103, -2.836], [-3.076, 1.776, -2.836], [-4.614, 4.44, -2.836], [-6.152, 0.0, -2.205], [-7.69, 2.664, -2.205], [-3.076, 0.0, -2.205], [-4.614, 2.664, -2.205], [-6.152, 5.327, -2.205], [0.0, 0.0, -2.205], [-1.538, 2.664, -2.205], [-3.076, 5.327, -2.205], [-6.152, 0.0, -0.312], [-7.69, 2.664, -0.312], [-3.076, 0.0, -0.312], [-4.614, 2.664, -0.312], [-6.152, 5.327, -0.312], [0.0, 0.0, -0.312], [-1.538, 2.664, -0.312], [-3.076, 5.327, -0.312], [-7.69, -0.888, 0.312], [-1.538, 4.44, 0.312], [-4.614, -0.888, 0.312], [-6.152, 1.776, 0.312], [-7.69, 4.44, 0.312], [-3.076, 7.103, 0.312], [-3.076, 1.776, 0.312], [-4.614, 4.44, 0.312], [-7.69, -0.888, 2.199], [-1.538, 4.44, 2.199], [-4.614, -0.888, 2.199], [-6.152, 1.776, 2.199], [-7.69, 4.44, 2.199], [-3.076, 7.103, 2.199], [-3.076, 1.776, 2.199], [-4.614, 4.44, 2.199], [-1.538, 0.888, 2.83], [-3.076, 3.552, 2.83], [-6.152, -1.776, 2.83], [-7.69, 0.888, 2.83], [-1.538, 6.215, 2.83], [-4.614, 6.215, 2.83], [-4.614, 0.888, 2.83], [-6.152, 3.552, 2.83], [-1.544, 0.892, 4.726], [-3.078, 3.561, 4.728], [-6.156, -1.783, 4.722], [-7.689, 0.894, 4.731], [-1.534, 6.223, 4.721], [-4.618, 6.212, 4.731], [-4.623, 0.886, 4.728], [-6.146, 3.549, 4.739], [-7.688, -0.886, 5.337], [-1.538, 4.454, 5.342], [-4.626, -0.895, 5.342], [-6.152, 1.776, 5.37], [-7.682, 4.435, 5.357], [-3.076, 7.102, 5.337], [-3.09, 1.784, 5.335], [-4.614, 4.44, 5.37], [-3.097, 1.788, 7.216], [-3.077, 7.101, 7.222], [-7.689, -0.885, 7.222], [-4.635, -0.899, 7.229], [-1.539, 4.463, 7.229], [-7.678, 4.433, 7.258], [-6.154, 1.777, 7.287], [-4.616, 4.441, 7.287], [-1.547, 2.681, 7.794], [-3.095, -0.001, 7.793], [-9.223, 5.326, 7.841], [-6.158, -0.007, 7.891], [-3.073, 5.337, 7.89], [-7.695, 2.663, 7.912], [-6.154, 5.333, 7.913], [-4.619, 2.667, 7.931], [-1.558, 2.698, 9.639], [-3.115, 0.001, 9.638], [-9.229, 5.33, 9.718], [-7.706, 2.664, 9.845], [-6.16, 5.342, 9.846], [-6.174, -0.014, 9.831], [-3.076, 5.355, 9.83], [-4.615, 2.665, 9.889], [-3.017, 1.741, 10.288], [-3.116, 7.2, 10.33], [-7.793, -0.9, 10.33], [-1.557, 4.4, 10.395], [-4.586, -0.852, 10.396], [-7.72, 4.457, 10.472], [-6.194, 1.745, 10.554], [-4.608, 4.492, 10.555], [-1.85, 1.065, 12.267], [-4.59, 2.644, 12.815], [-1.51, 3.494, 12.927], [-2.709, 6.161, 12.925], [-6.692, -0.741, 12.931], [-3.786, -0.443, 12.92], [-7.332, 4.222, 12.943], [-8.814, 5.086, 14.957], [-5.249, 0.71, 14.954], [-3.234, 4.182, 14.939], [-7.761, 2.156, 15.028], [-5.749, 5.64, 15.021], [-2.135, 1.236, 15.071], [-4.622, 2.671, 17.049], [-2.611, 6.22, 17.037], [-6.693, -0.857, 17.035], [-7.214, 4.161, 17.074], [-3.584, -0.312, 17.092], [-1.521, 3.261, 17.098], [-8.76, 5.056, 19.069], [-5.156, 0.597, 19.058], [-3.117, 4.17, 19.066], [-2.041, 1.19, 19.104], [-7.714, 2.048, 19.082], [-5.632, 5.642, 19.089], [-4.544, 2.603, 21.092], [-2.49, 6.196, 21.155], [-6.591, -0.928, 21.155], [-7.037, 4.055, 21.017], [-3.473, -0.342, 21.185], [-1.422, 3.18, 21.213]]}}, {"contact_face": "(111)", "contact_strains_percent": [6.7, -5.2], "area_angstrom2": 65.5, "formula": "C72Ge17Si75Y20", "electron_barrier_eV": 1.33, "hole_barrier_eV": 1.81, "interface_energy_J_per_m2": 1.6, "rough_electron_barrier_at_the_opposite_face_eV": 2.11, "k_mesh": [4, 4, 1], "largest_force_eV_per_angstrom": 0.105, "relaxation_settled": true, "thickest_mixed_layer_angstrom": 0.1, "contact_atoms": 37, "contact_atoms_over_3.6_angstrom_from_the_semiconductors": 22, "structure_from_the_learned_potential": {"lattice_angstrom": [[-6.152, 0.0, 0.0], [3.076, -10.655, 0.0], [-2.142, -0.52, 36.859]], "species": ["Y", "Y", "Ge", "Ge", "Ge", "Ge", "Y", "Y", "Y", "Y", "Si", "Si", "C", "C", "C", "C", "C", "C", "C", "C", "Si", "Si", "Si", "Si", "Si", "Si", "Si", "Si", "C", "C", "C", "C", "C", "C", "C", "C", "Si", "Si", "Si", "Si", "Si", "Si", "Si", "Si", "C", "C", "C", "C", "C", "C", "C", "C", "Si", "Si", "Si", "Si", "Si", "Si", "Si", "Si", "C", "C", "C", "C", "C", "C", "C", "C", "Si", "Si", "Si", "Si", "Si", "Si", "Si", "Si", "C", "C", "C", "C", "C", "C", "C", "C", "Si", "Si", "Si", "Si", "Si", "Si", "Si", "Si", "C", "C", "C", "C", "C", "C", "C", "C", "Si", "Si", "Si", "Si", "Si", "Si", "Si", "Si", "C", "C", "C", "C", "C", "C", "C", "C", "Si", "Si", "Si", "Si", "Si", "Si", "Si", "Si", "C", "C", "C", "C", "C", "C", "C", "C", "Si", "Si", "Si", "Si", "Si", "Si", "Si", "Si", "C", "C", "C", "C", "C", "C", "C", "C", "Si", "Si", "Si", "Si", "Si", "Si", "Si", "Si", "Si", "Ge", "Y", "Y", "Y", "Ge", "Y", "Ge", "Ge", "Y", "Ge", "Y", "Y", "Y", "Ge", "Ge", "Ge", "Ge", "Y", "Y", "Y", "Y", "Ge", "Ge", "Ge", "Ge", "Y", "Y"], "cartesian_positions_angstrom": [[-3.821, -1.989, -15.133], [0.846, -7.299, -15.051], [-3.815, -4.849, -15.026], [0.678, -10.167, -14.992], [2.375, -9.227, -13.364], [-2.332, -3.79, -13.208], [-2.139, -6.64, -12.576], [-0.887, -1.35, -12.519], [-1.01, -9.882, -12.322], [1.153, -4.734, -12.296], [-4.046, -2.146, -12.296], [1.086, -7.645, -12.176], [-4.56, -2.683, -10.478], [-1.557, -8.008, -10.459], [-6.118, -0.037, -10.445], [-3.111, -5.365, -10.435], [-1.509, -2.613, -10.41], [1.496, -7.97, -10.341], [-0.035, -5.341, -10.354], [0.015, -10.638, -10.329], [-2.997, -3.577, -9.85], [-3.083, -8.908, -9.854], [-0.036, -3.538, -9.807], [-1.557, -6.23, -9.774], [-4.605, -0.887, -9.767], [-1.53, -0.864, -9.749], [-0.03, -8.862, -9.73], [1.526, -6.204, -9.716], [-3.066, -3.555, -7.915], [-3.091, -8.886, -7.91], [0.021, -3.544, -7.894], [-4.61, -0.903, -7.869], [-1.554, -6.226, -7.869], [-1.526, -0.883, -7.849], [-0.018, -8.872, -7.842], [1.529, -6.215, -7.836], [-1.532, -4.439, -7.268], [-3.066, -1.786, -7.257], [-1.556, -9.772, -7.254], [-4.599, -4.433, -7.256], [-3.084, -7.118, -7.246], [1.534, -9.763, -7.245], [0.006, -1.778, -7.243], [-0.013, -7.098, -7.228], [1.537, -9.765, -5.345], [-0.004, -7.101, -5.336], [-1.534, -4.438, -5.361], [-1.544, -9.77, -5.352], [-3.077, -7.109, -5.346], [-4.609, -4.435, -5.352], [0.003, -1.778, -5.346], [-3.073, -1.78, -5.353], [-3.078, -8.882, -4.725], [1.538, -6.214, -4.73], [0.003, -3.552, -4.73], [-0.004, -8.881, -4.729], [-1.541, -6.214, -4.729], [-3.072, -3.552, -4.731], [-4.612, -0.891, -4.73], [-1.537, -0.889, -4.731], [-3.076, -8.879, -2.836], [1.538, -6.215, -2.836], [0.0, -3.552, -2.836], [0.0, -8.879, -2.836], [-1.538, -6.215, -2.836], [-3.076, -3.552, -2.836], [-4.614, -0.888, -2.836], [-1.538, -0.888, -2.836], [-1.538, -7.991, -2.205], [-3.076, -5.327, -2.205], [-4.614, -2.664, -2.205], [1.538, -7.991, -2.205], [0.0, -5.327, -2.205], [-1.538, -2.664, -2.205], [-3.076, 0.0, -2.205], [0.0, 0.0, -2.205], [-1.538, -7.991, -0.312], [-3.076, -5.327, -0.312], [-4.614, -2.664, -0.312], [1.538, -7.991, -0.312], [0.0, -5.327, -0.312], [-1.538, -2.664, -0.312], [-3.076, 0.0, -0.312], [0.0, 0.0, -0.312], [-3.076, -8.879, 0.312], [1.538, -6.215, 0.312], [0.0, -3.552, 0.312], [0.0, -8.879, 0.312], [-1.538, -6.215, 0.312], [-3.076, -3.552, 0.312], [-4.614, -0.888, 0.312], [-1.538, -0.888, 0.312], [-3.076, -8.879, 2.199], [1.538, -6.215, 2.199], [0.0, -3.552, 2.199], [0.0, -8.879, 2.199], [-1.538, -6.215, 2.199], [-3.076, -3.552, 2.199], [-4.614, -0.888, 2.199], [-1.538, -0.888, 2.199], [1.538, -9.767, 2.83], [0.0, -7.103, 2.83], [-1.538, -4.44, 2.83], [-1.538, -9.767, 2.83], [-3.076, -7.103, 2.83], [-4.614, -4.44, 2.83], [0.0, -1.776, 2.83], [-3.076, -1.776, 2.83], [1.541, -9.76, 4.738], [-0.003, -7.105, 4.733], [-1.543, -4.438, 4.73], [-1.532, -9.765, 4.738], [-3.075, -7.104, 4.719], [-4.618, -4.44, 4.724], [0.003, -1.768, 4.727], [-3.074, -1.775, 4.724], [-3.068, -8.871, 5.354], [1.542, -6.221, 5.336], [-0.002, -3.544, 5.335], [0.002, -8.877, 5.369], [-1.545, -6.218, 5.344], [-3.085, -3.55, 5.344], [-4.604, -0.888, 5.352], [-1.54, -0.884, 5.344], [1.546, -6.227, 7.222], [-0.009, -3.542, 7.223], [-1.539, -0.885, 7.234], [-1.553, -6.217, 7.24], [-3.099, -3.548, 7.24], [-4.595, -0.893, 7.251], [-3.056, -8.864, 7.255], [0.01, -8.878, 7.289], [0.004, -5.332, 7.794], [-6.14, 0.0, 7.83], [-1.559, -2.664, 7.845], [-3.095, -5.318, 7.865], [-4.633, -2.662, 7.884], [1.557, -7.988, 7.901], [-3.062, -0.005, 7.907], [-1.522, -7.978, 7.912], [0.014, -5.353, 9.637], [-6.128, -0.004, 9.681], [-1.585, -2.676, 9.739], [-3.123, -5.296, 9.777], [1.58, -7.993, 9.825], [-4.676, -2.667, 9.838], [-3.046, -0.018, 9.862], [-1.502, -7.957, 9.894], [-0.089, -3.638, 10.31], [-1.539, -6.093, 10.328], [-3.042, -8.93, 10.398], [-1.45, -0.918, 10.414], [-4.64, -0.865, 10.441], [1.49, -6.209, 10.451], [-3.116, -3.526, 10.456], [0.073, -8.886, 10.501], [-0.948, -4.699, 12.468], [-2.791, -9.865, 12.631], [-1.123, -7.535, 12.846], [0.213, -2.079, 12.865], [-2.763, -0.053, 13.05], [-2.799, -2.988, 12.988], [-4.276, -5.376, 13.346], [1.822, -8.16, 13.704], [-2.643, -7.144, 15.409], [-1.225, -4.632, 15.43], [-1.006, -1.816, 15.471], [-2.724, -10.0, 15.534], [-4.171, -2.555, 16.033], [0.331, -7.864, 16.209], [-2.826, -0.059, 16.253], [-4.392, -5.371, 16.311], [1.919, -9.772, 18.134], [-2.641, -4.464, 18.152], [-2.822, -7.296, 18.372], [-1.274, -1.966, 18.339], [-1.224, -10.522, 18.904], [0.318, -5.194, 18.919], [0.163, -8.028, 19.163], [-4.417, -2.709, 19.087], [1.927, -7.105, 21.033], [-2.81, -1.763, 20.941], [-2.863, -4.601, 21.16], [1.762, -9.946, 21.066]]}, "structure_relaxed_in_r2scan": {"lattice_angstrom": [[-6.152, 0.0, 0.0], [3.076, -10.655, 0.0], [-2.197, -0.548, 36.839]], "species": ["Y", "Y", "Ge", "Ge", "Ge", "Ge", "Y", "Y", "Y", "Y", "Si", "Si", "C", "C", "C", "C", "C", "C", "C", "C", "Si", "Si", "Si", "Si", "Si", "Si", "Si", "Si", "C", "C", "C", "C", "C", "C", "C", "C", "Si", "Si", "Si", "Si", "Si", "Si", "Si", "Si", "C", "C", "C", "C", "C", "C", "C", "C", "Si", "Si", "Si", "Si", "Si", "Si", "Si", "Si", "C", "C", "C", "C", "C", "C", "C", "C", "Si", "Si", "Si", "Si", "Si", "Si", "Si", "Si", "C", "C", "C", "C", "C", "C", "C", "C", "Si", "Si", "Si", "Si", "Si", "Si", "Si", "Si", "C", "C", "C", "C", "C", "C", "C", "C", "Si", "Si", "Si", "Si", "Si", "Si", "Si", "Si", "C", "C", "C", "C", "C", "C", "C", "C", "Si", "Si", "Si", "Si", "Si", "Si", "Si", "Si", "C", "C", "C", "C", "C", "C", "C", "C", "Si", "Si", "Si", "Si", "Si", "Si", "Si", "Si", "C", "C", "C", "C", "C", "C", "C", "C", "Si", "Si", "Si", "Si", "Si", "Si", "Si", "Si", "Si", "Ge", "Y", "Y", "Y", "Ge", "Y", "Ge", "Ge", "Y", "Ge", "Y", "Y", "Y", "Ge", "Ge", "Ge", "Ge", "Y", "Y", "Y", "Y", "Ge", "Ge", "Ge", "Ge", "Y", "Y"], "cartesian_positions_angstrom": [[-3.792, -1.917, -15.106], [0.909, -7.214, -15.025], [-3.746, -4.786, -14.991], [0.627, -10.084, -14.992], [2.408, -9.188, -13.421], [-2.309, -3.731, -13.201], [-2.025, -6.536, -12.556], [-0.935, -1.267, -12.495], [-1.052, -9.819, -12.259], [1.198, -4.719, -12.25], [-4.112, -2.111, -12.302], [1.117, -7.637, -12.183], [-4.562, -2.684, -10.491], [-1.555, -8.016, -10.462], [-6.11, -0.042, -10.442], [-3.12, -5.379, -10.428], [-1.522, -2.618, -10.422], [1.491, -7.978, -10.353], [-0.06, -5.356, -10.368], [0.035, -10.66, -10.342], [-3.008, -3.582, -9.844], [-3.086, -8.912, -9.847], [-0.05, -3.55, -9.818], [-1.568, -6.245, -9.751], [-4.596, -0.902, -9.764], [-1.52, -0.878, -9.73], [-0.021, -8.874, -9.724], [1.511, -6.22, -9.715], [-3.069, -3.562, -7.916], [-3.092, -8.89, -7.908], [0.016, -3.552, -7.904], [-4.606, -0.911, -7.872], [-1.558, -6.234, -7.863], [-1.526, -0.89, -7.848], [-0.016, -8.882, -7.847], [1.523, -6.223, -7.84], [-1.536, -4.447, -7.268], [-3.066, -1.793, -7.254], [-1.557, -9.781, -7.254], [-4.605, -4.44, -7.258], [-3.089, -7.124, -7.244], [1.536, -9.771, -7.242], [0.008, -1.788, -7.243], [-0.016, -7.107, -7.227], [1.534, -9.771, -5.345], [-0.007, -7.109, -5.338], [-1.535, -4.445, -5.361], [-1.546, -9.776, -5.353], [-3.08, -7.115, -5.346], [-4.61, -4.442, -5.355], [0.002, -1.786, -5.346], [-3.073, -1.786, -5.352], [-3.08, -8.885, -4.724], [1.536, -6.218, -4.729], [0.002, -3.558, -4.73], [-0.006, -8.885, -4.727], [-1.543, -6.219, -4.729], [-3.074, -3.556, -4.731], [-4.613, -0.896, -4.73], [-1.537, -0.894, -4.73], [-3.076, -8.879, -2.836], [1.538, -6.215, -2.836], [0.0, -3.552, -2.836], [0.0, -8.879, -2.836], [-1.538, -6.215, -2.836], [-3.076, -3.552, -2.836], [-4.614, -0.888, -2.836], [-1.538, -0.888, -2.836], [-1.538, -7.991, -2.205], [-3.076, -5.327, -2.205], [-4.614, -2.664, -2.205], [1.538, -7.991, -2.205], [0.0, -5.327, -2.205], [-1.538, -2.664, -2.205], [-3.076, 0.0, -2.205], [0.0, 0.0, -2.205], [-1.538, -7.991, -0.312], [-3.076, -5.327, -0.312], [-4.614, -2.664, -0.312], [1.538, -7.991, -0.312], [0.0, -5.327, -0.312], [-1.538, -2.664, -0.312], [-3.076, 0.0, -0.312], [0.0, 0.0, -0.312], [-3.076, -8.879, 0.312], [1.538, -6.215, 0.312], [0.0, -3.552, 0.312], [0.0, -8.879, 0.312], [-1.538, -6.215, 0.312], [-3.076, -3.552, 0.312], [-4.614, -0.888, 0.312], [-1.538, -0.888, 0.312], [-3.076, -8.879, 2.199], [1.538, -6.215, 2.199], [0.0, -3.552, 2.199], [0.0, -8.879, 2.199], [-1.538, -6.215, 2.199], [-3.076, -3.552, 2.199], [-4.614, -0.888, 2.199], [-1.538, -0.888, 2.199], [1.538, -9.767, 2.83], [0.0, -7.103, 2.83], [-1.538, -4.44, 2.83], [-1.538, -9.767, 2.83], [-3.076, -7.103, 2.83], [-4.614, -4.44, 2.83], [0.0, -1.776, 2.83], [-3.076, -1.776, 2.83], [1.541, -9.767, 4.739], [-0.002, -7.112, 4.732], [-1.542, -4.446, 4.729], [-1.532, -9.771, 4.738], [-3.075, -7.11, 4.719], [-4.618, -4.448, 4.723], [0.004, -1.776, 4.725], [-3.073, -1.783, 4.722], [-3.067, -8.876, 5.359], [1.542, -6.227, 5.341], [-0.001, -3.55, 5.338], [0.002, -8.882, 5.372], [-1.544, -6.225, 5.346], [-3.084, -3.557, 5.344], [-4.603, -0.895, 5.352], [-1.539, -0.891, 5.347], [1.543, -6.237, 7.225], [-0.008, -3.553, 7.222], [-1.534, -0.895, 7.232], [-1.549, -6.229, 7.239], [-3.096, -3.559, 7.237], [-4.596, -0.902, 7.248], [-3.059, -8.878, 7.26], [0.008, -8.887, 7.288], [0.005, -5.341, 7.81], [-6.138, -0.014, 7.849], [-1.555, -2.672, 7.848], [-3.095, -5.33, 7.865], [-4.633, -2.673, 7.881], [1.553, -7.999, 7.912], [-3.058, -0.017, 7.908], [-1.523, -7.988, 7.912], [0.007, -5.359, 9.655], [-6.118, -0.018, 9.701], [-1.577, -2.69, 9.73], [-3.12, -5.313, 9.772], [1.57, -8.003, 9.823], [-4.663, -2.682, 9.824], [-3.035, -0.035, 9.837], [-1.511, -7.971, 9.895], [-0.079, -3.64, 10.327], [-1.546, -6.108, 10.325], [-3.059, -8.941, 10.397], [-1.45, -0.94, 10.447], [-4.612, -0.882, 10.457], [1.488, -6.219, 10.499], [-3.112, -3.544, 10.43], [0.066, -8.915, 10.519], [-0.91, -4.625, 12.541], [-2.818, -9.805, 12.656], [-1.105, -7.517, 12.816], [0.268, -2.014, 12.86], [-2.751, -0.027, 13.097], [-2.76, -2.964, 12.974], [-4.277, -5.341, 13.368], [1.848, -8.134, 13.726], [-2.61, -7.113, 15.413], [-1.201, -4.617, 15.442], [-1.041, -1.786, 15.426], [-2.725, -9.984, 15.52], [-4.188, -2.565, 16.024], [0.345, -7.865, 16.196], [-2.858, -0.07, 16.22], [-4.396, -5.368, 16.346], [1.928, -9.742, 18.112], [-2.659, -4.421, 18.143], [-2.83, -7.252, 18.385], [-1.278, -1.917, 18.329], [-1.26, -10.51, 18.89], [0.286, -5.178, 18.922], [0.073, -7.994, 19.146], [-4.428, -2.704, 19.094], [1.956, -7.04, 21.065], [-2.857, -1.696, 20.941], [-2.841, -4.526, 21.166], [1.737, -9.878, 21.003]]}}], "notes_on_the_results": {"notes": ["the search could add or remove atoms at the chemical potentials given, as if from a reservoir, and the interface energy includes what that gained; had the two crystals been their only source, with pure elements left over, the same cells would give 2.16 J/m², or less if those elements reacted in turn"]}, "run_times": ["structure search with the learned potential PET-MAD, 3 runs (184 to 187 atoms): 752 to 933 s each on 16 vCPUs (AMD EPYC).", "r²SCAN relaxation in our DFT code, 3 runs (184 to 187 atoms): 129 to 137 s each on 16 vCPUs (AMD EPYC).", "r²SCAN single point in our DFT code (184 atoms): 442 s on 16 vCPUs (AMD EPYC).", "r²SCAN single point in our DFT code, 2 runs (184 to 187 atoms): 184 to 191 s each on 16 vCPUs (AMD EPYC, Intel Xeon)."]}